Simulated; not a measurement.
{"formula": "Ba2P3", "space_group": "P2_1/c", "property": "refractive index and optical absorption", "method": {"name": "r²SCAN+rVV10 by independent particles, moved to HSE06's gap, without excitons, local fields, phonons or spin–orbit coupling", "program": "dft", "known_error": "In our tests on 54 crystals with direct gaps over 1.2 eV, it missed the refractive index measured below the gap by 3% on average, while Abbe numbers were about a quarter too high, and absorption near the edge was often only half the measured."}, "notes": ["Local fields, which are strong in a molecule or a molecular ion, would lower the index most along its bonds, and can halve the birefringence.", "The onsets share the error of HSE06's gap. In our tests on 150 semiconductors to which it gave 1 to 4 eV, HSE06 missed the measured gap by 0.3 eV on average, and was up to about 1 eV too narrow in ionic ones."], "caution": "Some of these results are doubtful; see the notes after them.", "values": {"refractive_index_at_long_wavelengths": 3.02, "electronic_permittivity": 9.13, "refractive_index_at_589_nm": 3.81, "refractive_index_at_589_nm_by_polarisation": {"at 3° from a": 3.42, "nearly perpendicular to the ab plane": 3.95, "along b": 4.03}, "birefringence_at_long_wavelengths": 0.186, "birefringence_at_589_nm": 0.604, "abbe_number": null, "onset_of_direct_absorption_at_1_per_μm_eV": 1.72, "onset_above_band_gap_eV": 0.21, "onset_of_direct_absorption_at_10_per_μm_eV": 2.06, "direct_absorption_at_589_nm_per_μm": 12, "efficiency_of_an_ideal_solar_cell_0.5_μm_thick_by_direct_absorption_percent": 25.6}, "structure": {"cell": {"a": 6.425, "b": 12.134, "c": 14.439, "beta": 90.89}, "sites": [["Ba", "4e", 0.0598, 0.0196, 0.2654], ["Ba", "4e", 0.2439, 0.6239, 0.5185], ["Ba", "4e", 0.2553, 0.1258, 0.487], ["Ba", "4e", 0.4373, 0.7295, 0.2736], ["P", "4e", 0.0405, 0.2425, 0.6615], ["P", "4e", 0.1237, 0.2027, 0.8088], ["P", "4e", 0.2285, 0.1373, 0.0794], ["P", "4e", 0.2639, 0.6087, 0.0891], ["P", "4e", 0.3715, 0.0561, 0.8169], ["P", "4e", 0.4568, 0.0094, 0.6727]], "relaxed_in": "r²SCAN+rVV10", "starting_structure": "a guess, made by putting other elements into another crystal's structure, and relaxing or resizing it with learned potentials"}, "ground_state": {"method": "r²SCAN+rVV10", "program": "dft", "energy_above_hull_meV_per_atom": 34, "magnetic_order": "none"}, "notes_on_the_results": {"notes": ["Every transition is moved up by 0.46 eV, which makes the least direct gap 1.56 eV, as in HSE06. The band gap in HSE06 is 1.52 eV, and without phonons nothing is absorbed between the two.", "The transition across r²SCAN+rVV10's least direct gap, at Γ, is weak: its Kane energy 2|p|²/m is 0.06 eV, as a mean over polarisations. The first transition at that point whose mean Kane energy is 1 eV or more lies 1.16 eV higher.", "Some polarisation reaches 1 per μm at 1.65 eV, and at 1.76 eV all of them do, a spread of 0.11 eV. The first polarisation lies along b and the last at 18° from c, 90° apart.", "Up to 9 eV, the mean ε₂, smoothed by 0.1 eV, has a peak of 10 at 3.7 eV.", "Light of 589 nm lies above the direct gap, so the index there is the real part of a complex one, which we haven't tested and which can change fast with the wavelength. The mean index rises by 0.0085 from 656 to 486 nm, for an Abbe number of 329.1, which doesn't count, since the crystal absorbs at or near those wavelengths.", "Sunlight (AM1.5G) offers 28.5 mA/cm² above the band gap of 1.52 eV, of which a film 500 nm thick on a mirror, with no reflection at its front, absorbs 22.9. With only the radiative loss of a perfect absorber with that gap, a film's efficiency would be 25.6%.", "The remaining notes are on the crystal's structure and ground state.", "At its size, the gap in r²SCAN+rVV10 is typically 20 to 40% too narrow, by our tests, and can be under half the real one."]}, "run_times": {"this_property": ["HSE06 single point with band energies (40 atoms, 4 k-points, bands at 7 k-points): 31 s on 32 vCPUs (AMD EPYC).", "r²SCAN+rVV10 single point with independent-particle optics (40 atoms, 16 k-points, 8-point k-mesh for the optics, 419 bands, k·p interpolation between the k-points): 88 s on 16 vCPUs (AMD EPYC).", "r²SCAN+rVV10 single point with independent-particle optics (40 atoms, 16 k-points, 1 k-point for the optics, 141 empty bands): 55 s on 16 vCPUs (AMD EPYC).", "Together these used 55 vCPU-minutes."]}}